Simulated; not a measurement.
{"formula": "V2MoO8", "space_group": "Cmm2", "property": "lattice thermal conductivity", "of": {"temperature_K": 300}, "method": {"name": "harmonic phonons by finite displacements in r²SCAN+rVV10", "program": "Our DFT code for the forces and phonopy 4.13 for the interpolation, with our own scripts for the force constants and sums", "known_error": "In our tests of r²SCAN, 11 of 136 crystals with a measured structure had an imaginary mode, and in 7 crystals whose lowest mode was at 20i to 73i cm⁻¹, VASP's lay within 9 cm⁻¹ of it."}, "notes": ["Wavevectors q are in the reciprocal axes of the conventional cell.", "The remaining notes are on the crystal's structure and ground state.", "A real form can lie above another if it is made at high pressure or temperature. DFT can also misrank two forms, as r²SCAN puts rutile above anatase, and hcp Co above bcc.", "The gap in r²SCAN+rVV10 is typically 20 to 30% too narrow, by our tests."], "caution": "Some of these results are doubtful; see the notes after them.", "values": {"conductivity_W_per_m_K": null}, "structure": {"cell": {"a": 3.641, "b": 19.144, "c": 4.062}, "sites": [["V", "4e", 0, 0.1878, 0], ["Mo", "2a", 0, 0, 0.0238], ["O", "2a", 0, 0, 0.6062], ["O", "2b", 0, 0.5, 0.1215], ["O", "4e", 0, 0.0978, 0.0993], ["O", "4e", 0, 0.1869, 0.6101], ["O", "4e", 0, 0.291, 0.0839]], "relaxed_in": "r²SCAN+rVV10", "starting_structure": "a calculated one from the Materials Project"}, "ground_state": {"method": "r²SCAN+rVV10", "program": "our DFT code", "energy_above_hull_meV_per_atom": 44, "magnetic_order": "none"}, "notes_on_the_results": {"notes": ["No conductivity was calculated, since the Boltzmann equation needs every phonon to be real.", "There are imaginary modes at 5 of the 6 wavevectors that were calculated. The lowest calculated mode is 144i cm⁻¹ at q = (0, 0, 1/2). It has 59% of its kinetic energy on Mo and 39% on O, and moves the atoms mostly along a. O moves furthest. So the crystal would distort at 0 K, unless zero-point motion prevents it. Heat can make such a structure stable, which harmonic phonons can't show.", "The remaining notes are on the crystal's structure and ground state.", "Another structure of this formula, one from the Materials Project in space group Cm, lies 17 meV per atom below the crystal."]}, "run_times": {"this_property": ["Our DFT code, r²SCAN+rVV10 single point (11 atoms, 160 k-points): 13 s on 4 vCPUs (AMD EPYC).", "Our DFT code, r²SCAN+rVV10 single point, 91 runs: from 6 s (11 atoms, 160 k-points) to 20 s (22 atoms, 80 k-points) on 16 vCPUs (AMD EPYC), summing to 18 min.", "Our DFT code, r²SCAN DFPT permittivity and Born charges with their ground state (11 atoms, 100 k-points, 100-point k-mesh for the density and further k-points of its own for the field's response): 1.9 min on 4 vCPUs (Intel Xeon).", "phonopy, phonon spectrum and thermal properties from given force constants (11 atoms): 4 s on 4 vCPUs (AMD EPYC).", "phonopy, phonon density of states from given force constants (11 atoms): 3 s on 4 vCPUs (AMD EPYC).", "Together these used 5.0 vCPU-hours."]}}